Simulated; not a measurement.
{"formula": "ScTi2Al5", "space_group": "I4/mmm", "property": "electric field gradients and quadrupole couplings", "method": {"name": "r²SCAN", "program": "dft", "known_error": "In our tests on 74 crystals, 83 quadrupole couplings of various elements lay typically 10% from the measured ones, and within 25% four times in five, though small ones can be far off."}, "notes": ["The gradients are for atoms at rest. Vzz is the tensor's principal value of largest size. A coupling is the size of eQVzz/h, for the isotope's tabulated quadrupole moment Q (Stone, IAEA, INDC(NDS)-0833, 2021). A site's number counts its element's sites in the structure's order."], "caution": "Some of these results are doubtful; see the notes after them.", "values": {"sites": {"Sc": {"Vzz_1e21_V_per_m2": 0.38, "asymmetry": 0.0, "isotope": "45Sc", "quadrupole_coupling_size_MHz": 2.05, "highest_NQR_line_MHz": 0.439}, "Ti": {"Vzz_1e21_V_per_m2": 2.12, "asymmetry": 0.0, "isotope": "49Ti", "quadrupole_coupling_size_MHz": 12.7, "highest_NQR_line_MHz": 2.71}, "Al1": {"Vzz_1e21_V_per_m2": 2.14, "asymmetry": 0.0, "Vzz_axis": "along c", "isotope": "27Al", "quadrupole_coupling_size_MHz": 7.57, "highest_NQR_line_MHz": 2.27}, "Al2": {"Vzz_1e21_V_per_m2": 1.61, "asymmetry": 0.8, "Vzz_axis": "at right angles to c", "isotope": "27Al", "quadrupole_coupling_size_MHz": 5.72, "highest_NQR_line_MHz": 1.56}}}, "structure": {"cell": {"a": 4.003, "c": 16.61}, "sites": [["Sc", "2a", 0, 0, 0], ["Ti", "4e", 0, 0, 0.2429], ["Al", "2b", 0, 0, 0.5], ["Al", "8g", 0, 0.5, 0.1289]], "relaxed_in": "r²SCAN", "starting_structure": "a calculated one from the Alexandria database"}, "ground_state": {"method": "r²SCAN", "program": "dft", "energy_above_hull_meV_per_atom": 22, "magnetic_order": "none"}, "notes_on_the_results": {"notes": ["By Löwdin's projections, Al1's p orbital along the axis of Vzz holds 0.62 electrons, and the two across it 0.78 each on average; Al2's p orbital along the axis of Vzz holds 0.71 electrons, and the two across it 0.84 each on average. These counts move charge from anions to cations, so they compare only between sites with like neighbours, and to about 0.03 electron. In our tests an imbalance of under 0.2 electron followed the gradient poorly.", "At Sc and Ti, a coarser mesh of k-points may change the gradient by up to a quarter, or by 0.04 × 10²¹ V/m² where it is small."]}, "run_times": {"this_property": ["r²SCAN single point with electric field gradients (8 atoms, 3,087 k-points): 7 s on 16 vCPUs (AMD EPYC).", "r²SCAN single point with electric field gradients (8 atoms, 1,600 k-points): 21 s on 4 vCPUs (AMD EPYC).", "r²SCAN single point (8 atoms, 675 k-points, spin-polarised): 56 s on 4 vCPUs (AMD EPYC).", "Together these used 7.0 vCPU-minutes."]}}